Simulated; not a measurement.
{"formula": "C20H19F", "space_group": "P-1", "property": "orbital make-up of the electronic states", "method": {"name": "r²SCAN+rVV10, with Löwdin's projections of the states", "program": "our DFT code", "known_error": "In our tests on 61 crystals, our DFT code and VASP agreed within 0.05 eV on a centre and 1 point on a share nine times in ten, but another choice of orbitals often changes a share by 10 to 60% of itself, and typically moves a centre by 0.1 eV, or by 0.3 for an early metal's d and 0.7 for a metal's p."}, "notes": ["Our DFT code projects the states on free atoms' orbitals, made orthogonal by Löwdin's method, and our own script averages over energy, so counts and shares are approximate.", "A shell's centre is the mean energy of the middle 80% of its filled states, over all its element's atoms, and its marks are the means around their 10% and 90% points. Its count includes its share of the bonds, so a formally empty shell has one too.", "What a shell has below the lowest energy that is counted, as in the 2s bands of N, O and F, is left out, so its count can be short.", "Energies are from the valence-band top, and states are counted down to −12 eV. A shell may have gaps between its marks, so its centre is a mean and needn't be a level. Weight in a distant band can pull a mark far out, and the centre too.", "The shares of the highest filled and the lowest empty state are means over any states that are degenerate with them. Those within 0.3 eV can differ, since a flatter band nearby can outweigh that state.", "The rest of the states lies in shells that aren't named, such as most elements' outer s, or in no orbital, as between the atoms.", "The remaining notes are on the crystal's structure and ground state.", "In a crystal of molecules, the gap in r²SCAN+rVV10 was typically 35 to 45% narrower than by G₀W₀ in our tests."], "values": {"filled_shells": {"C 2p": {"electrons_per_atom": 2.9, "centre_eV": -4.6, "lower_mark_eV": -9.1, "upper_mark_eV": -1.0}, "H 1s": {"electrons_per_atom": 0.7, "centre_eV": -5.24, "lower_mark_eV": -9.9, "upper_mark_eV": -2.4}, "F 2p": {"electrons_per_atom": 5.3, "centre_eV": -6.07, "lower_mark_eV": -9.2, "upper_mark_eV": -3.3}}, "shares_within_0.3_eV_of_the_valence_band_top_percent": {"C 2p": 93, "H 1s": 4, "F 2p": 2, "the rest": 1}, "shares_within_0.3_eV_of_the_conduction_band_bottom_percent": {"C 2p": 91, "H 1s": 2, "the rest": 6}, "shares_of_the_highest_filled_state_percent": {"C 2p": 96, "H 1s": 2, "the rest": 1}, "shares_of_the_lowest_empty_state_percent": {"C 2p": 91, "H 1s": 2, "the rest": 7}}, "structure": {"cell": {"a": 7.454, "b": 9.104, "c": 10.884, "alpha": 97.56, "beta": 110.26, "gamma": 93.31}, "sites": [["C", "2i", 0.0427, 0.2945, 0.4587], ["C", "2i", 0.046, 0.1912, 0.354], ["C", "2i", 0.0898, 0.934, 0.6969], ["C", "2i", 0.0933, 0.0402, 0.8157], ["C", "2i", 0.0966, 0.7279, 0.4852], ["C", "2i", 0.1233, 0.3177, 0.8761], ["C", "2i", 0.1809, 0.1939, 0.8178], ["C", "2i", 0.1991, 0.4613, 0.8849], ["C", "2i", 0.2019, 0.9815, 0.9449], ["C", "2i", 0.2323, 0.9553, 0.6426], ["C", "2i", 0.2324, 0.8519, 0.5354], ["C", "2i", 0.3251, 0.2183, 0.7648], ["C", "2i", 0.3405, 0.4862, 0.8306], ["C", "2i", 0.3825, 0.0834, 0.7028], ["C", "2i", 0.4028, 0.3655, 0.7681], ["C", "2i", 0.4167, 0.6465, 0.8413], ["C", "2i", 0.4193, 0.3333, 0.21], ["C", "2i", 0.4373, 0.9294, 0.2941], ["C", "2i", 0.4579, 0.4455, 0.3348], ["C", "2i", 0.4584, 0.6027, 0.3014], ["H", "2i", 0.0546, 0.9531, 0.1887], ["H", "2i", 0.0968, 0.6493, 0.4011], ["H", "2i", 0.1489, 0.3915, 0.4983], ["H", "2i", 0.1536, 0.2079, 0.3093], ["H", "2i", 0.1338, 0.8724, 0.9457], ["H", "2i", 0.1494, 0.5533, 0.9336], ["H", "2i", 0.2027, 0.0582, 0.0312], ["H", "2i", 0.2969, 0.7036, 0.7851], ["H", "2i", 0.2825, 0.3503, 0.1357], ["H", "2i", 0.3506, 0.9703, 0.9536], ["H", "2i", 0.3391, 0.8703, 0.4904], ["H", "2i", 0.3112, 0.6162, 0.2386], ["H", "2i", 0.3217, 0.8408, 0.2454], ["H", "2i", 0.3489, 0.4277, 0.3791], ["H", "2i", 0.4008, 0.0321, 0.3374], ["H", "2i", 0.4059, 0.2188, 0.2285], ["H", "2i", 0.4033, 0.5685, 0.5913], ["H", "2i", 0.4602, 0.6999, 0.9451], ["H", "2i", 0.4935, 0.6855, 0.3911], ["F", "2i", 0.0158, 0.7046, 0.0713]], "relaxed_in": "r²SCAN+rVV10", "starting_structure": "a measured one from the Crystallography Open Database"}, "ground_state": {"method": "r²SCAN+rVV10", "program": "our DFT code", "energy_above_hull_meV_per_atom": 137, "magnetic_order": "none"}, "notes_on_the_results": {"notes": ["The remaining notes are on the crystal's structure and ground state.", "Its volume ends 8% smaller than in the measured structure from which it began. The calculation leaves out thermal and zero-point expansion."]}, "run_times": {"this_property": ["Our DFT code, r²SCAN+rVV10 single point with density of states (80 atoms, 36 k-points, 336-point k-mesh for the density of states): 2.6 min on 16 vCPUs (AMD EPYC)."]}}